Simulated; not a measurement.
{"step": "Ti(cyclo[CCHCHCHCH])Cl3* → TiCl3* + cyclo[CCHCHCHCH]*", "face": "C54-TiSi₂(131)", "about": "Part of a network of reactions for the thermal atomic layer deposition of TiSi2 on itself. The slab was cut from the crystal at rev-vdW-DF2's lattice (a = 4.805, b = 8.267, c = 8.541 Å), and is 7.5 Å thick, with its lowest 50% of atoms held and Si and Ti outermost. In rev-vdW-DF2 its surface energy is 10% above that of the lowest face that was tried, (111), at chemical potentials midway between those of the film's equilibria with its two neighbouring solids. In rev-vdW-DF2's tests of this slab with Cl, CO and an adatom, a finer k-mesh than the energies' moved an energy of adsorption by up to 0.01 eV (0.8%), a wider cell (where the site was the same) by 0.008 eV (0.5%), and more held layers by 0.01 eV (0.7%), where the percentages are of those energies' mean size. By rev-vdW-DF2's static energies this ending would take up more Si even at the film's Si-poor limit, so a lone fragment here binds to a face that would probably be partly covered. The film is taken to be this form of the crystal, though it may grow in another, or be amorphous.", "method": "Plane-wave PAW DFT in our DFT code. rev-vdW-DF2 made the structures and vibrations, from starts that learned potentials proposed, and r²SCAN+rVV10, optB88-vdW and RPBE are single points on those structures. optB88-vdW is close kin to rev-vdW-DF2, so their agreement shows little, and RPBE has no dispersion, so it binds large fragments too weakly. A star marks what is adsorbed. Each fragment is alone in its cell on a clean face, where a film that grows is crowded and rough. Energies are electronic, with no zero-point energy unless they say so. The slab is Ti24Si48, with its lowest 36 atoms held, in a cell of 1.11 nm² by 25 Å, with a dipole correction. Its k-mesh is 2×2 shifted for structures and 3×3 shifted for energies, which are extrapolated from a Gaussian smearing of 0.2 eV. Each energy had a search for lower electronic states. rev-vdW-DF2's also tested for a magnet, and the other methods have spin only where it found one. Wavenumbers are with the slab held still, so by the reduced mass the stretch of a bond to one of its atoms is too low, by up to about half where that atom is much the lighter. Reactants and products are each at their lowest found, and apart, from runs that aren't among those timed here. Atoms count as bonded within 1.22 times the sum of their covalent radii plus 0.1 Å, and hollows of different stacking aren't told apart.", "search": "The learned potential PET-MAD began 32 scans, and refined the lowest, which it also tried at 24 other places. Another learned potential climbed from 32 copies of the lowest tops. DFT tried 3 of the lowest paths, and a lower one may exist. Moves between sites and conformers are taken to be faster than the step. One calculator jumped between all these structures, which is the likely cause of any warning on its trajectory's energy.", "known_errors": ["Against 15 barriers of small molecules on Ru, Rh, Ir and NiAl, derived from measurements (three are those of functionals that match molecular beams, one of them RPBE), the mean absolute error was 0.41 eV (46% of the mean size) in rev-vdW-DF2, 0.50 (55%) in r²SCAN+rVV10, 0.35 (39%) in optB88-vdW and 0.16 (18%) in RPBE. On average rev-vdW-DF2 put the 7 from the gas 0.56 eV (77%) too low, the 5 splittings on the surface 0.29 eV (31%) too low and the 3 recombinations 0.28 eV (22%) too high. In rev-vdW-DF2, 29 differences between them of over 0.2 eV (0.87 on average) were 58% off, and 86% had the right sign. So rev-vdW-DF2 missed our pass mark (0.2 eV and 25%, with differences under 50% off and 85% right in sign). RPBE met it. Trends between faces are barely tested. No measured case had a halogen, a precursor or a large ligand, or was on Mo or a silicide.", "In all 26 whole reactions that were checked against tabulated enthalpies (of metal halides, carbonyls and RuO₄), all four methods put the way from the gaseous precursor to the film too far uphill, by a mean 1.6 to 1.9 eV a molecule (47% to 57% of the mean size). Their spread doesn't show this error, and how it's shared among the steps is unknown.", "A random 162 steps were searched again on PET-MAD alone, about three times as hard and from another seed. In rev-vdW-DF2 its top was over 0.1 eV lower (about 14% of a typical barrier) in 24, and that much higher in 11. Only 10 of the lower ones were converged saddles that lead to the products, and those were at most 0.5 eV lower.", "As a test of the program alone, VASP made r²SCAN+rVV10 single points on the same structures for 1099 steps of smaller fragments without spin. Its barriers differed from our DFT code's by a mean 0.004 eV (0.6% of their mean size), and by at most 0.03."], "outcome": "The top is a saddle that was converged on DFT's forces, with a negative curvature along its mode. DFT relaxations from its two sides gave the structures before and after it. Those could stop at 0.05 eV/Å, so either may be a shelf and no true minimum. The saddle's mode hardly changes the reacting Ti–C distance, so it's mainly another motion, such as a turn, a slide or an approach to the slab.", "top_above_the_reactants_eV": {"rev-vdW-DF2": 1.08, "r²SCAN+rVV10": 1.22, "optB88-vdW": 1.11, "RPBE": 1.22, "range": "0.14 eV, 12% of their mean size (0.14 eV without RPBE)"}, "reaction_energy_eV": {"rev-vdW-DF2": -1.4, "r²SCAN+rVV10": -1.44, "optB88-vdW": -1.47, "RPBE": -1.82, "range": "0.42 eV, 27% of their mean size (0.07 eV without RPBE)", "signs": "agree"}, "rates": {"about": "By transition-state theory, at kT/h over the highest in free energy of the top and the two sides, with no tunnelling, diffusion or count of equivalent paths. Where two fragments meet, a constant is per site, and is to be multiplied by both coverages. The adsorbate's atoms vibrate harmonically on a rigid slab, with imaginary modes and those under 50 cm⁻¹ raised to that, which understates the entropy of what is loosely bound.", "°C": [200, 300, 400], "forward": {"rev-vdW-DF2_zero_point_change_to_the_top_eV": -0.01, "rev-vdW-DF2_prefactor_over_the_top_at_300_°C_per_s": "4.3e+12", "log10_rate_constant_per_s": {"rev-vdW-DF2": [1.1, 3.2, 4.6], "r²SCAN+rVV10": [-0.3, 2.0, 3.6], "optB88-vdW": [0.8, 2.9, 4.4], "RPBE": [-0.3, 2.0, 3.6], "range": [1.4, 1.2, 1.0], "range_without_RPBE": [1.4, 1.2, 1.0]}}, "backward": {"rev-vdW-DF2_zero_point_change_to_the_top_eV": -0.01, "rev-vdW-DF2_prefactor_over_the_top_at_300_°C_per_s": "1.0e+12", "log10_rate_constant_per_s": {"rev-vdW-DF2": [-14.3, -9.7, -6.5], "r²SCAN+rVV10": [-16.1, -11.2, -7.7], "optB88-vdW": [-15.4, -10.6, -7.2], "RPBE": [-20.2, -14.6, -10.6], "range": [5.9, 4.9, 4.1], "range_without_RPBE": [1.8, 1.5, 1.2]}}}, "in_rev-vdW-DF2": {"apart": {"Ti(cyclo[CCHCHCHCH])Cl3*": "Ti to 3 Si and 2 Ti; C to 1 Si and 1 Ti (×2); C to 1 Ti (×3); Cl to 1 Ti (×2)", "TiCl3*": "Ti to 3 Si and 2 Ti; Cl to 1 Ti (×2)", "cyclo[CCHCHCHCH]*": "C to 1 Si and 1 Ti; C to 1 Ti (×4)"}, "along_the_path": {"before": {"eV_against_the_top_on_the_structures_mesh": -1.07, "parting_Ti1–C2_Å": 2.35, "bonded": "Ti to 2 Si and 3 Ti; C to 1 Si and 1 Ti; C to 2 Ti; C to 1 Ti (×3); Cl to 1 Ti (×3)"}, "top": {"eV_against_the_top_on_the_structures_mesh": 0.0, "parting_Ti1–C2_Å": 4.05, "bonded": "Ti to 3 Si and 2 Ti; C to 1 Si and 1 Ti; C to 2 Ti; H to 1 Ti; C to 1 Ti (×3); Cl to 1 Ti (×3)"}, "after": {"eV_against_the_top_on_the_structures_mesh": -0.02, "parting_Ti1–C2_Å": 4.05, "bonded": "Ti to 3 Si and 2 Ti; C to 1 Si and 1 Ti; C to 2 Ti; H to 1 Ti; C to 1 Ti (×3); Cl to 1 Ti; Cl to 2 Ti"}}, "at_the_top": {"bonds_to_the_slab_Å": {"Ti1–Si(s)": [2.54, 2.62, 3.14], "Ti1–Ti(s)": [2.79, 3.24], "C2–Si(s)": [1.86], "C2–Ti(s)": [2.25], "C3–Ti(s)": [2.29, 2.48], "H4–Ti(s)": [2.09], "C5–Ti(s)": [2.44], "C7–Ti(s)": [2.53], "C9–Ti(s)": [2.41], "Cl11–Ti(s)": [2.51], "Cl12–Ti(s)": [2.66], "Cl13–Ti(s)": [2.94]}, "own_bonds_Å": {"C2–C3": 1.45, "C3–C5": 1.42, "C5–C7": 1.42, "C2–C9": 1.43, "C7–C9": 1.41, "Ti1–Cl11": 2.42, "Ti1–Cl12": 2.5, "Ti1–Cl13": 2.29}, "bader_charge_e": -1.78, "bader_charges_e": {"Ti1": 1.41, "C2": -0.8, "C3": -0.28, "C5": -0.14, "C7": -0.1, "C9": -0.13, "Cl11": -0.65, "Cl12": -0.65, "Cl13": -0.66}, "work_function_eV": {"clean": 4.38, "with_it": 4.44}, "d_band_centre_of_the_bonded_atoms_when_clean_eV": 1.09, "largest_move_of_a_slab_atom_Å": 0.47, "wavenumbers_cm-1": "57 76 85 98 117 136 154 164 177 190 195 216 230 272 292 302 380 393 570 635 767 788 815 838 855 882 1000 1032 1081 1113 1167 1295 1324 1376 1399 2943 3123 3130 3154", "structure_Å": "Ti1 0.00 0.00 1.65; C2 0.17 -4.04 1.44; C3 -1.27 -4.00 1.64; H4 -1.89 -3.13 1.86; C5 -1.70 -5.28 2.09; H6 -2.69 -5.53 2.45; C7 -0.55 -6.10 2.23; H8 -0.54 -7.09 2.68; C9 0.59 -5.35 1.84; H10 1.61 -5.70 1.85; Cl11 1.67 1.56 2.41; Cl12 2.04 -1.43 1.90; Cl13 -1.86 -0.90 2.62; Si(s) 0.41 -0.95 -0.68; Si(s) -2.23 0.20 -0.56; Si(s) -0.49 1.89 -0.09; Ti(s) 2.03 0.95 0.00; Ti(s) -1.71 -2.20 -0.01; Ti(s) -0.75 -5.33 -0.16; Si(s) 0.89 -3.24 -0.08; Ti(s) 2.96 -1.94 -0.54"}}, "doubts": ["Some of these results are doubtful; see the notes after them."], "notes_on_the_results": {"doubts": ["Ti(cyclo[CCHCHCHCH])Cl3* has a ring that lies on the slab, and holds its Ti by only one carbon, so it's well on the way to splitting.", "On a rigid slab the saddle has no imaginary mode, so its lowest one is left out of the rates."]}, "run_times": ["a search for a fragment's poses with the learned potential PET-MAD (85 atoms): 1,012 s on 16 vCPUs (Intel Xeon).", "a search for a step's saddles with the learned potential PET-MAD (85 atoms): 971 s on 16 vCPUs (Intel Xeon).", "rev-vdW-DF2 search for a saddle and its ends in our DFT code, with the learned potential PET-MAD choosing the steps, 2 runs (85 atoms): 455 to 1,030 s each on 16 vCPUs (AMD EPYC, Intel Xeon).", "rev-vdW-DF2 relaxation of a slab in our DFT code (72 atoms): 31 s on 16 vCPUs (AMD EPYC).", "rev-vdW-DF2 single point on a slab in our DFT code, with a search for lower electronic states, 3 runs (72 to 85 atoms): 14 to 344 s each on 16 vCPUs (AMD EPYC).", "r²SCAN+rVV10 single point on a slab in our DFT code, with a search for lower electronic states, 2 runs (72 to 85 atoms): 104 to 200 s each on 16 vCPUs (AMD EPYC, Intel Xeon).", "optB88-vdW single point on a slab in our DFT code, with a search for lower electronic states, 2 runs (72 to 85 atoms): 31 to 40 s each on 16 vCPUs (AMD EPYC).", "RPBE single point on a slab in our DFT code, with a search for lower electronic states, 2 runs (72 to 85 atoms): 40 to 56 s each on 16 vCPUs (Intel Xeon).", "searches for saddles and their ends with a learned potential, and not DFT (85 atoms): 28 s on one shared H100.", "rev-vdW-DF2 force constants of an adsorbate by finite differences in our DFT code, 3 runs (85 atoms): 551 to 840 s each on 16 vCPUs (Intel Xeon)."]}